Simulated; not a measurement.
{"formula": "Ca4In3Ga", "space_group": "P4/mmm", "property": "relaxed structure and formation energy", "method": {"name": "r²SCAN", "program": "dft", "known_error": "On alloys and other crystals with few anions or none in our tests, it missed measured formation enthalpies by 0.05 eV per atom and volumes by 1.5% on average. Its competing phases and elements may have used any of our builds. Put on one zero, their energies agreed within 0.13 meV per atom in nine of ten, but about one magnetic run in fifty ended in another state."}, "notes": ["A learned potential took the relaxation's first steps, and DFT finished it. No distortion of lower symmetry was looked for, except any that an order of spins or orbitals brings, so the crystal may be unstable against one.", "The hull is built from a list of measured and predicted phases of these elements, in the same method. Most of those were relaxed by a learned potential and then loosely by DFT, which in a few left the potential's cell as it was.", "The states at the Fermi level are averaged over about 0.1 eV.", "A label such as Ca1 counts that element's sites, in the structure's order.", "The formation energy is relative to fcc Ca, tetragonal In and α-Ga.", "Our list of phases has no other structure of this formula, so none was compared."], "values": {"formation_energy_eV_per_atom": -0.55, "energy_above_hull_meV_per_atom": 23, "cohesive_energy_eV_per_atom": 2.85, "band_gap_eV": 0.0, "states_at_fermi_level_per_eV_per_atom": 0.41, "unenhanced_sommerfeld_coefficient_mJ_per_K2_per_mol_of_atoms": 0.97, "density_g_per_cm3": 4.37, "volume_Å3_per_atom": 27.32, "magnetic_order": "none", "dimensions_of_bonding": 3, "is_polar": false, "nearest_neighbours_Å": {"Ca–Ga": 3.2, "Ca–In": 3.31}, "neighbours": {"Ca1": "8 In (4 at 3.31 and 4 at 3.32 Å) and 6 Ca (4 at 3.79, 1 at 3.88 and 1 at 3.92 Å)", "Ca2": "4 Ga at 3.20 Å, 4 In at 3.32 Å and 5 Ca (1 at 3.51 and 4 at 3.79 Å)", "In1": "8 Ca at 3.31 Å", "In2": "8 Ca at 3.32 Å", "Ga": "8 Ca at 3.20 Å [cube]"}, "shortest_distances_of_other_pairs_Å": {"In–Ga": 3.72, "In–In": 3.79, "Ga–Ga": 3.79}, "lowest_mixture_of_other_formulas": [{"formula": "CaIn", "space_group": "I4/mmm", "share_of_atoms": 0.75, "formation_energy_eV_per_atom": -0.586, "structure_is_from": "the Materials Project"}, {"formula": "CaGa", "space_group": "Cmcm", "share_of_atoms": 0.25, "formation_energy_eV_per_atom": -0.534, "structure_is_from": "the Materials Project"}], "energy_above_that_mixture_meV_per_atom": 23}, "structure": {"cell": {"a": 3.788, "c": 15.232}, "sites": [["Ca", "2g", 0, 0, 0.1273], ["Ca", "2g", 0, 0, 0.3849], ["In", "1c", 0.5, 0.5, 0], ["In", "2h", 0.5, 0.5, 0.2557], ["Ga", "1d", 0.5, 0.5, 0.5]], "relaxed_in": "r²SCAN", "before_relaxation": {"source": "a calculated one from the Alexandria database", "space_group": "P4/mmm", "cell": {"a": 3.782, "c": 15.504}, "sites": [["Ca", "2g", 0, 0, 0.1287], ["Ca", "2g", 0, 0, 0.3856], ["In", "1c", 0.5, 0.5, 0], ["In", "2h", 0.5, 0.5, 0.2571], ["Ga", "1d", 0.5, 0.5, 0.5]]}}, "notes_on_the_results": {"notes": ["No moments survive from a start with parallel spins."]}, "run_times": {"relaxation_and_ground_state": ["The learned potential PET-MAD, first guess at the structure, which DFT may not use (8 atoms): 13 s on 4 vCPUs (Intel Xeon).", "r²SCAN single point, 4 runs (8 atoms): from 7 s (243 k-points, light settings) to 16 s (392 k-points) on 4 vCPUs (AMD EPYC), summing to 48 s.", "r²SCAN relaxation (8 atoms, 196 k-points, 5 steps): 16 s on 4 vCPUs (AMD EPYC).", "r²SCAN single point with band energies (8 atoms, 256 k-points, bands at 111 k-points): 8 s on 16 vCPUs (AMD EPYC).", "Together these used 7.3 vCPU-minutes."]}}